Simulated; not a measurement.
{"formula": "In2Se2S", "space_group": "I4_1md", "property": "point defect", "of": {"defect": "S on In's site"}, "method": {"name": "HSE06 supercell at one k-point, with the atoms held where r²SCAN+rVV10 left them after a search in PBEsol, and corrected for its size", "program": "VASP 6.6.1, with our DFT code for the band gap and the permittivities, and pydefect 0.10.1 for the correction", "known_error": "This sort of defect wasn't checked systematically, but donors' levels deeper than 0.1 eV were 0.3 eV from measured ones on average, and anion vacancies' 0.5 eV."}, "notes": ["Charges from +3 to −1 were calculated, in a supercell of 50 atoms whose images lie 12.0 Å apart. There, at one mean-value k-point, away from Γ, VASP relaxed 20 defect structures with PBEsol, and then, with r²SCAN+rVV10, the best at each charge that the defect held. A relaxation stops, often at its first step in the second functional, once it is predicted to gain under 4 meV more in the first or 8 meV in the second, and that gain is counted. One that runs out of steps may have up to 50 meV left. The size correction (after Kumagai and Oba) uses a static permittivity of 7.1 to 8.3 by axis.", "Only the nearest neighbours are listed, so longer bonds may be left out.", "The remaining notes are on the crystal's structure and ground state.", "The gap in r²SCAN+rVV10 is typically 20 to 30% too narrow, by our tests."], "caution": "Some of these results are doubtful; see the notes after them.", "values": {"host_band_gap_eV": 2.35, "stable_charges": [1, 0, -1], "transition_levels": [{"charges": "+1/0", "above_valence_band_eV": 0.66, "below_conduction_band_eV": 1.69}, {"charges": "0/-1", "above_valence_band_eV": 1.01, "below_conduction_band_eV": 1.34}]}, "structure": {"cell": {"a": 7.421, "c": 11.952}, "sites": [["In", "8b", 0, 0.2388, 0], ["Se", "8b", 0, 0.24, 0.2171], ["S", "4a", 0, 0, 0.6297]], "relaxed_in": "r²SCAN+rVV10", "starting_structure": "a calculated one from the Alexandria database"}, "ground_state": {"method": "r²SCAN+rVV10", "program": "our DFT code", "energy_above_hull_meV_per_atom": 86, "magnetic_order": "none"}, "notes_on_the_results": {"notes": ["From another starting structure this defect rearranged the whole cell, so a lower form exists, its energies are upper limits, and its levels may be wrong.", "VASP then ran HSE06 on five of the defect's structures and on the perfect cell, with the atoms held. Those are the states that were stable in r²SCAN or might become so, and the hybrid hasn't tested any other charge. The valence-band top is the perfect cell's highest level, moved by r²SCAN's step from its k-point to the true top, and the gap of 2.4 eV is HSE06's by our DFT code.", "As the Fermi level rises through the gap, the defect's charge goes from +1 to 0, then −1. (+1/0) lies 0.66 eV above the valence-band top and 1.69 eV below the conduction-band bottom. (0/−1) lies 1.01 eV above the valence-band top and 1.34 eV below the conduction-band bottom.", "Counting from the valence-band top, the study from r²SCAN+rVV10's energies, in the same gap, has (+1/0) at 0.55 eV; (0/−1) at 0.99 eV.", "At a charge of +1, it has 1 S at 2.05 Å and 2 Se at 2.33 Å, where In had 1 S at 2.41 Å and 3 Se at 2.60 to 2.65 Å (of which 1 Se is now 3.18 Å away), and lies 0.4 Å off the site, and one S atom has moved 1.4 Å off its site. At a charge of 0, with one unpaired electron and 56% of the atoms' spin on one Se, it has 1 S at 2.01 Å and 1 Se at 2.28 Å, where In had 1 S at 2.41 Å and 3 Se at 2.60 to 2.65 Å (of which 2 Se are now 3.19 to 3.82 Å away), and lies 1.2 Å off the site, and one S atom has moved 1.0 Å off its site. At a charge of −1, it has 1 S at 2.03 Å and 1 Se at 2.31 Å, where In had 1 S at 2.41 Å and 3 Se at 2.60 to 2.65 Å (of which 2 Se are now 3.30 to 3.79 Å away), and lies 0.9 Å off the site, and one S atom has moved 1.2 Å off its site.", "At a charge of +3 and +2 at least one starting structure didn't settle, or rearranged the whole cell, and is left out."]}, "run_times": {"this_property": ["Our DFT code, r²SCAN single point, 2 runs (10 atoms): 5 s (3×3×3 k-mesh) and 13 s (5×5×5 k-mesh) on 4 vCPUs (Intel Xeon).", "Our DFT code, r²SCAN single point with band energies, 4 runs (10 atoms): from 9 s (3×3×3 k-mesh, bands at 8 k-points) to 32 s (3×3×3 k-mesh, bands at 42 k-points) on 4 vCPUs (Intel Xeon), summing to 72 s.", "Our DFT code, HSE06 single point with band energies (10 atoms, 3×3×3 k-mesh, bands at 2 k-points): 61 s on 16 vCPUs (AMD EPYC).", "Our DFT code, r²SCAN DFPT Γ-point phonons, permittivity and Born charges with their ground state (10 atoms, 75 k-points, further k-points of its own for the field's response): 85 s on 4 vCPUs (AMD EPYC 9R45).", "pydefect, finite-size charge corrections, 25 runs: 2 to 4 s each on 4 vCPUs, summing to 57 s.", "Its runs, timed or not, include those on the perfect crystal, and the semilocal search for the defect's structures."]}}